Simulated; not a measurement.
{"formula": "CsRb2LaBr6", "space_group": "P2_1/c", "property": "orbital make-up of the electronic states", "method": {"name": "r²SCAN+rVV10, with Löwdin's projections of the states", "program": "our DFT code", "known_error": "In our tests on 61 crystals, our DFT code and VASP agreed within 0.05 eV on a centre and 1 point on a share nine times in ten, but another choice of orbitals often changes a share by 10 to 60% of itself, and typically moves a centre by 0.1 eV, or by 0.3 for an early metal's d and 0.7 for a metal's p."}, "notes": ["Our DFT code projects the states on free atoms' orbitals, made orthogonal by Löwdin's method, and our own script averages over energy, so counts and shares are approximate.", "A shell's centre is the mean energy of the middle 80% of its filled states, over all its element's atoms, and its marks are the means around their 10% and 90% points. Its count includes its share of the bonds, so a formally empty shell has one too.", "Energies are from the valence-band top, and states are counted down to −12 eV, or −17 for Cs 5p, Rb 4p, La 5d and Br 4p. A shell may have gaps between its marks, so its centre is a mean and needn't be a level. Weight in a distant band can pull a mark far out, and the centre too.", "The shares of the highest filled and the lowest empty state are means over any states that are degenerate with them. Those within 0.3 eV can differ, since a flatter band nearby can outweigh that state.", "The rest of the states lies in shells that aren't named, such as most elements' outer s, or in no orbital, as between the atoms. Most metals' empty p shells aren't projected on, so their neighbours' counts and shares take in part of that weight.", "The empty d shell of Cs isn't projected on, so the other atoms' shares take in part of that weight.", "The d shell of La is wide enough to take in part of the neighbours' states, so its weight in the filled states can be too high.", "The f shell of La is empty in the free atom, so its count is mixed in from other states, and its weight in the filled states depends much on the projection.", "r²SCAN puts the empty f levels of La too low, so their share of the lowest empty states can be too high.", "These states are calculated without spin–orbit coupling, which would split Br 4p, Cs 5p and Rb 4p.", "The remaining notes are on the crystal's structure and ground state.", "The gap of a halide in r²SCAN+rVV10 is typically 25 to 35% too narrow, by our tests."], "values": {"filled_shells": {"Cs 5p": {"electrons_per_atom": 6.0, "centre_eV": -6.37, "lower_mark_eV": -6.4, "upper_mark_eV": -6.3}, "Rb 4p": {"electrons_per_atom": 6.0, "centre_eV": -8.95, "lower_mark_eV": -9.0, "upper_mark_eV": -8.9}, "La 5d": {"electrons_per_atom": 1.6, "centre_eV": null, "lower_mark_eV": null, "upper_mark_eV": -0.9}, "La 4f": {"electrons_per_atom": 0.2, "centre_eV": -0.46, "lower_mark_eV": -0.8, "upper_mark_eV": -0.2}, "Br 4p": {"electrons_per_atom": 5.6, "centre_eV": -0.76, "lower_mark_eV": -1.5, "upper_mark_eV": -0.2}}, "shares_within_0.3_eV_of_the_valence_band_top_percent": {"Br 4p": 98, "La 4f": 1, "the rest": 1}, "shares_within_0.3_eV_of_the_conduction_band_bottom_percent": {"La 4f": 97, "Br 4p": 1, "the rest": 1}, "shares_of_the_highest_filled_state_percent": {"Br 4p": 98, "the rest": 1}, "shares_of_the_lowest_empty_state_percent": {"La 4f": 98, "the rest": 1}}, "structure": {"cell": {"a": 8.086, "b": 8.982, "c": 13.276, "beta": 121.57}, "sites": [["Cs", "2a", 0, 0, 0], ["Rb", "4e", 0.1995, 0.086, 0.7369], ["La", "2d", 0.5, 0, 0.5], ["Br", "4e", 0.1497, 0.1634, 0.447], ["Br", "4e", 0.2565, 0.7301, 0.4034], ["Br", "4e", 0.4326, 0.0862, 0.2682]], "relaxed_in": "r²SCAN+rVV10", "starting_structure": "a calculated one from the Alexandria database"}, "ground_state": {"method": "r²SCAN+rVV10", "program": "our DFT code", "energy_above_hull_meV_per_atom": 59, "magnetic_order": "none"}, "notes_on_the_results": {"notes": ["Part of La 5d lies far down, among the s bands, which pull its lower mark down to −12.6 eV, and can pull its centre too, which comes out at −2.36 eV, so neither is given as a value.", "The highest energy at which Cs 5p holds most of the states is −6.29 eV, and the next band begins 4.60 eV above that. The highest energy at which Rb 4p holds most of the states is −8.84 eV, and the next band begins 2.40 eV above that."]}, "run_times": {"this_property": ["Our DFT code, r²SCAN+rVV10 single point with density of states (20 atoms, 3×3×3 k-mesh, 245-point k-mesh for the density of states): 35 s on 16 vCPUs (AMD EPYC)."]}}